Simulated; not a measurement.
{"formula": "Sc3Ni2Ir", "space_group": "P-3m1", "property": "electric field gradients and quadrupole couplings", "method": {"name": "r²SCAN", "program": "our DFT code", "known_error": "These runs use our DFT code's usual PAW data, as the ground state did."}, "notes": ["The gradients are for atoms at rest. Vzz is the tensor's principal value of largest size. A coupling is the size of eQVzz/h, for the isotope's tabulated quadrupole moment Q (Stone, IAEA, INDC(NDS)-0833, 2021). A site's number counts its element's sites in the structure's order.", "Spin–orbit coupling is left out, which can move the gradients at and beside Ir. In our tests it moved some heavy elements' by next to nothing, and Bi's in Bi₂Se₃ by over half.", "The gradients are those of the magnetic state, whose order, uneven filling of the orbitals or slight distortion can give a site a gradient or an asymmetry that the structure's symmetry forbids. Where it makes a site's atoms differ, the largest is given. An NQR line leaves out the hyperfine field of that order, which would split it."], "caution": "The crystal's structure or ground state is in some doubt; see the notes after the results.", "values": {"sites": {"Sc1": {"Vzz_1e21_V_per_m2": 1.0, "asymmetry": 0.0, "isotope": "45Sc", "quadrupole_coupling_size_MHz": 5.33, "highest_NQR_line_MHz": 1.14}, "Sc2": {"Vzz_1e21_V_per_m2": -1.3, "asymmetry": 0.0, "isotope": "45Sc", "quadrupole_coupling_size_MHz": 6.9, "highest_NQR_line_MHz": 1.48}, "Sc3": {"Vzz_1e21_V_per_m2": 0.09, "asymmetry": 0.0, "isotope": "45Sc", "quadrupole_coupling_size_MHz": 0.472, "highest_NQR_line_MHz": 0.101}, "Ni1": {"Vzz_1e21_V_per_m2": 0.33, "asymmetry": 0.0, "isotope": "61Ni", "quadrupole_coupling_size_MHz": 1.27, "highest_NQR_line_MHz": 0.637}, "Ni2": {"Vzz_1e21_V_per_m2": -0.32, "asymmetry": 0.0, "isotope": "61Ni", "quadrupole_coupling_size_MHz": 1.24, "highest_NQR_line_MHz": 0.621}, "Ni3": {"Vzz_1e21_V_per_m2": -0.3, "asymmetry": 0.0, "isotope": "61Ni", "quadrupole_coupling_size_MHz": 1.16, "highest_NQR_line_MHz": 0.578}, "Ir": {"Vzz_1e21_V_per_m2": -1.02, "asymmetry": 0.0, "Vzz_axis": "along c (towards a neighbouring Sc)", "isotope": "191Ir", "quadrupole_coupling_size_MHz": 20.1, "highest_NQR_line_MHz": 10.0}}}, "structure": {"cell": {"a": 4.488, "c": 11.012}, "sites": [["Sc", "2c", 0, 0, 0.2472], ["Sc", "2d", "1/3", "2/3", 0.0815], ["Sc", "2d", "1/3", "2/3", 0.5838], ["Ni", "1a", 0, 0, 0], ["Ni", "1b", 0, 0, 0.5], ["Ni", "2d", "1/3", "2/3", 0.8328], ["Ir", "2d", "1/3", "2/3", 0.3325]], "relaxed_in": "r²SCAN", "starting_structure": "a calculated one from the Alexandria database"}, "ground_state": {"method": "r²SCAN", "program": "our DFT code", "energy_above_hull_meV_per_atom": 3, "magnetic_order": "ferrimagnetic"}, "notes_on_the_results": {"notes": ["By Löwdin's projections in our DFT code, Ir's d orbitals hold 8.17 electrons, and dxy + dx²−y² − (dxz + dyz)/2 − dz² is 0.00, with z along the axis of Vzz. These counts move charge from anions to cations, so they compare only between sites with like neighbours, and to about 0.03 electron. A positive imbalance makes Vzz more positive, but uneven p orbitals, which aren't counted, often outweigh it.", "The gradient at Ir is less sure than the known error says.", "The gradient at Ni1, Ni2 and Ni3 is less sure than the known error says. In our repeats of gradients over 0.3 × 10²¹ V/m² that passed our other checks, our DFT code's and VASP's sizes differed by over a quarter at 17 of 48 sites of Ni, against 4% of the sites of most other elements.", "At Sc1, Sc2, Sc3, Ni1, Ni2 and Ni3, a coarser mesh of k-points may change the gradient by up to a quarter, or by 0.04 × 10²¹ V/m² where it is small.", "The remaining notes are on the crystal's structure and ground state.", "DFT often gives a metal weak moments that the real one lacks, so this one's may not be real."]}, "run_times": {"this_property": ["Our DFT code, r²SCAN single point with electric field gradients (12 atoms, 1,125 k-points, spin-polarised): 79 s on 16 vCPUs (Intel Xeon).", "Our DFT code, r²SCAN single point with electric field gradients on a coarser k-mesh as a check (12 atoms, 605 k-points, spin-polarised): 2.5 min on 4 vCPUs (Intel Xeon).", "Our DFT code, r²SCAN single point (12 atoms, 605 k-points, spin-polarised): 39 s on 16 vCPUs (AMD EPYC).", "Together these used 42 vCPU-minutes."]}}